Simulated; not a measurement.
{"formula": "Ba3SrIrO6", "space_group": "R-3c", "property": "electric field gradients and quadrupole couplings", "method": {"name": "r²SCAN", "program": "dft", "known_error": "These runs use the DFT code's usual PAW data, as the ground state did."}, "notes": ["The gradients are for atoms at rest. Vzz is the tensor's principal value of largest size. A coupling is the size of eQVzz/h, for the isotope's tabulated quadrupole moment Q (Stone, IAEA, INDC(NDS)-0833, 2021).", "Spin–orbit coupling is left out, which can move the gradients at and beside Ir. In our tests it moved some heavy elements' by next to nothing, and Bi's in Bi₂Se₃ by over half.", "The gradient at Ir depends on how its open d shell is filled, which spin–orbit coupling, left out here, can change. In our tests on four salts of Fe with nearly degenerate d orbitals, the splittings were mostly 1.6 to 3 times too large.", "The remaining notes are on the crystal's structure and ground state.", "The magnetic orders were compared without spin–orbit coupling, which is strong on Ir, and can change which is lowest.", "r²SCAN can choose the wrong magnetic order, or give one to a crystal that really has none."], "caution": "The crystal's structure or ground state is in some doubt; see the notes after the results.", "structure": {"cell": {"a": 10.271, "c": 12.127}, "sites": [["Ba", "18e", 0.3638, 0, 0.25], ["Sr", "6a", 0, 0, 0.25], ["Ir", "6b", 0, 0, 0], ["O", "36f", 0.0198, 0.1721, 0.4]], "relaxed_in": "r²SCAN", "starting_structure": "a guess, made by putting other elements into another crystal's structure, and relaxing or resizing it with learned potentials"}, "values": {"sites": {"Ba": {"Vzz_1e21_V_per_m2": -15.2, "asymmetry": 0.54, "isotope": "137Ba", "quadrupole_coupling_size_MHz": 86.9, "highest_NQR_line_MHz": 45.5}, "Sr": {"Vzz_1e21_V_per_m2": -18.0, "asymmetry": 0.03, "isotope": "87Sr", "quadrupole_coupling_size_MHz": 132, "highest_NQR_line_MHz": 22.1}, "Ir": {"Vzz_1e21_V_per_m2": -29.1, "asymmetry": 0.4, "Vzz_axis": "at 78° to its shortest bond (to O)", "isotope": "191Ir", "quadrupole_coupling_size_MHz": 574, "highest_NQR_line_MHz": 294}, "O": {"Vzz_1e21_V_per_m2": 9.93, "asymmetry": 0.1, "isotope": "17O", "quadrupole_coupling_size_MHz": 6.15, "highest_NQR_line_MHz": 1.84}}}, "ground_state": {"method": "r²SCAN", "program": "dft", "energy_above_hull_meV_per_atom": 0, "magnetic_order": "ferromagnetic", "kind_of_order_is_decided_in_this_method": false}, "notes_on_the_results": {"notes": ["By Löwdin's projections in the DFT code, Ir's d orbitals hold 7.07 electrons, and dxy + dx²−y² − (dxz + dyz)/2 − dz² is −0.49, with z along the axis of Vzz. These counts move charge from anions to cations, so they compare only between sites with like neighbours, and to about 0.03 electron. A positive imbalance makes Vzz more positive, but uneven p orbitals, which aren't counted, often outweigh it.", "The gradient at Ir is less sure than the known error says.", "The gradients are those of the magnetic state, whose order, uneven filling of the orbitals or slight distortion can give a site a gradient or an asymmetry that the structure's symmetry forbids. Where it makes a site's atoms differ, the largest is given. Vzz runs from −15.2 to −14.4 at Ba and from +8.48 to +9.93 at O. An NQR line leaves out the hyperfine field of that order, which would split it.", "The remaining notes are on the crystal's structure and ground state.", "The magnetic order is undecided, since the lowest states are too close to rank with confidence.", "A distortion to a lower symmetry strains the crystal by up to 0.7% and shifts atoms by up to 0.04 Å, which is averaged out in the structure that is given.", "Without a U, the gap in r²SCAN of a compound with moments on an open d shell can be several times too narrow.", "We don't give the band gap with spin–orbit coupling, which is in doubt."]}, "run_times": {"this_property": ["r²SCAN single point with electric field gradients (22 atoms, 108 k-points, spin-polarised): 3.7 min on 4 vCPUs (Intel Xeon).", "r²SCAN single point (22 atoms, 108 k-points, spin-polarised): 53 s on 16 vCPUs (AMD EPYC).", "Together these used 29 vCPU-minutes."]}}